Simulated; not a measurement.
{"formula": "Zr6Rh7Al16", "space_group": "Fm-3m", "property": "Bader charges", "method": {"name": "r²SCAN, with Bader's analysis of the density", "program": "our DFT code", "known_error": "In our tests on over 100 crystals, our DFT code's and VASP's mean charges of an element differed by 0.01 e in the median, and by about 0.3 e at most, in perchlorates, where our DFT code's match a calculation with all the electrons."}, "notes": ["Sites are numbered by element in the order of the structure's list, and are given only where an element's atoms differ by 0.05 e or more.", "A Bader charge is not an oxidation state: in a salt it's usually smaller, and in an alloy it also counts how the atoms share the space.", "Our own script averages the atoms' charges, and gives any maximum of the density on a bond between two like atoms of a non-metal or metalloid to those atoms.", "Electrons between the atoms, as in an electride, count as an atom's unless the density has a maximum there."], "caution": "The crystal's structure or ground state is in some doubt; see the notes after the results.", "values": {"mean_charges_e": {"Zr": 1.22, "Rh": -4.12, "Al": 1.35}, "charges_of_unlike_sites_e": {"Rh1": -4.06, "Rh2": -4.13, "Al1": 1.55, "Al2": 1.14}, "mean_basin_volumes_Å3": {"Zr": 16.2, "Rh": 31.9, "Al": 8.9}}, "structure": {"cell": {"a": 12.273}, "sites": [["Zr", "24e", 0.3102, 0, 0], ["Rh", "4a", 0, 0, 0], ["Rh", "24d", 0, 0.25, 0.25], ["Al", "32f", 0.1195, 0.1195, 0.1195], ["Al", "32f", 0.3355, 0.3355, 0.3355]], "relaxed_in": "r²SCAN", "starting_structure": "a calculated one from the Materials Project"}, "ground_state": {"method": "r²SCAN", "program": "our DFT code", "energy_above_hull_meV_per_atom": 0, "magnetic_order": "ferromagnetic", "kind_of_order_is_decided_in_this_method": false}, "notes_on_the_results": {"notes": ["The remaining notes are on the crystal's structure and ground state.", "The magnetic order is undecided, since a rougher run with opposed spins, which are slight within the atomic spheres, ended near or below parallel spins and wasn't followed up. DFT often gives a metal weak moments that the real one lacks, so this one's may not be real."]}, "run_times": {"this_property": ["Our DFT code, r²SCAN single point with Bader charges (29 atoms, 6×6×6 k-mesh, spin-polarised): 49 s on 16 vCPUs (AMD EPYC)."]}}